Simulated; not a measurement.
{"formula": "RbOs2O6", "space_group": "Fd-3m", "property": "relaxed structure and ground state", "method": {"name": "r²SCAN", "program": "dft", "spin_orbit_shift_from": {"band gap": "r²SCAN+SOC", "formation energy": "r²SCAN+SOC"}, "in_general": "The crystal is relaxed with density functional theory in a plane-wave PAW code, using r²SCAN, a meta-GGA functional, with spin. DFT starts from a learned potential's guess (PET-MAD or PET-OMat) where that lies near the starting structure, and from the starting structure too where the guess goes far. A few collinear magnetic orders are tried wherever a moment survives, and the relaxation keeps the starting symmetry unless such an order lowers it. All this is at 0 K, for perfectly ordered crystals, without zero-point energy, spin–orbit coupling, a Hubbard U or long-range dispersion forces.", "caveats": ["The ground state's runs didn't search the filling of the open d or f shell, so a state of lower energy, perhaps with a gap, may have been missed."]}, "structure": {"origin_choice": 2, "cell": {"a": 10.113}, "sites": [["Rb", "8a", 0.125, 0.125, 0.125], ["Os", "16d", 0.5, 0.5, 0.5], ["O", "48f", 0.434, 0.125, 0.125]], "relaxed_in": "r²SCAN", "starting_structure": "a measured one from the Crystallography Open Database", "before_relaxation": {"space_group": "Fd-3m", "origin_choice": 2, "cell": {"a": 10.114}, "sites": [["Rb", "8a", 0.125, 0.125, 0.125], ["Os", "16d", 0.5, 0.5, 0.5], ["O", "48f", 0.4332, 0.125, 0.125]]}}, "values": {"volume_Å3_per_atom": 14.36, "density_g_per_cm3": 7.22, "formation_energy_eV_per_atom": -1.338, "cohesive_energy_eV_per_atom": 5.12, "band_gap_eV": 0.0, "formation_energy_with_spin_orbit_eV_per_atom": -1.347, "band_gap_with_spin_orbit_eV": 0.0, "magnetic_order": "antiferromagnetic", "net_spin_moment_μB_per_formula_unit": 0.0, "largest_atomic_spin_moment_μB": 0.66}, "measured": ["Measured at 300 K: a = 10.114 Å (Galati et al., Journal of Materials Chemistry, 2006; COD 7202515). The relaxed volume is the same. In the measured cell, the relaxed fractional coordinates put every atom within 0.01 Å of its measured place."], "notes_on_the_results": {"notes": ["Relaxed RbOs₂O₆: space group Fd-3m, 18 atoms in the primitive cell, 14.36 Å³ per atom, 7.22 g/cm³", "Neighbours: Rb has 18 O (6 at 3.12 and 12 at 3.62 Å). Os has 6 O at 1.91 Å [OsO₆ octahedron]. O has 2 Os at 1.91 Å (139° apart) and 3 Rb (1 at 3.12 and 2 at 3.62 Å). The shortest Os–Os distance is 3.58 Å.", "Formation energy: −1.338 eV per atom, from bcc Rb (space group Im-3m), hcp Os (space group P6_3/mmc) and O₂ molecules.", "Magnetism: antiferromagnetic, with no net moment. Spins are opposed in 2/3 of the Os–Os pairs at 3.58 Å. The spins form (210) layers 1.1 Å apart, two up and two down. The moments within atomic spheres, whose radii are about 0.4 of each atom's shortest bond and so grow with it, are Os ±0.66; O ±0.05 and 0.00 μB.", "This is the lowest state found from seven collinear starts. On the structure relaxed from parallel spins, rougher runs with fewer k-points give the states these energies in meV per Os, by the share of Os–Os pairs that are opposed: this order (2/3 at 3.58 Å and 1/3 at 6.19 Å), −26; 2/3 at 3.58 Å and 2/3 at 6.19 Å (0.8 μB on Os), −23; 1/3 at 3.58 Å and 2/3 at 6.19 Å, −3.1; no moments, 0. With each relaxed and with the full k-points, this state lies 63 meV per Os below the state without moments. The list leaves out further states, from +0.6 up.", "This order shifts atoms by up to 0.08 Å, which is averaged out in the structure above. Before that averaging, Os has 6 O (2 at 1.90, 2 at 1.91 and 2 at 1.92 Å).", "Band gap (r²SCAN): none, as the valence and conduction bands overlap, by at least 0.17 eV. The density of states at the Fermi level, averaged over about 0.1 eV, is 0.25 per eV per atom.", "Band gap in r²SCAN, with spin–orbit coupling: none, as the valence and conduction bands overlap by at least 0.11 eV. Without it there is none, as they overlap by at least 0.17 eV. The two overlaps come from different k-points, so a change in them needn't all be the coupling's. The coupling raises the density of states at the Fermi level by 0.08 per eV per atom, to 0.33.", "Spin moments in μB with the coupling (and without it, on the same k-mesh), started from the ground state's own along c: Os 0.59 (0.65). Orbital moments aren't counted.", "In r²SCAN the coupling lowers the formation energy by 0.009 eV per atom, to −1.347."]}, "run_times": {"this_calculation": ["r²SCAN single point, 8 runs: from 17 s (18 atoms, 4×4×4 k-mesh, spin-polarised, light settings) to 65 s (18 atoms, 4×4×4 k-mesh, spin-polarised) on 4 vCPUs (Intel Xeon), summing to 5.3 min.", "r²SCAN single point, 3 runs (36 atoms, spin-polarised): from 21 s (32 k-points, light settings) to 53 s (245 k-points) on 16 vCPUs (AMD EPYC), summing to 95 s.", "r²SCAN relaxation, 5 runs: from 7 s (18 atoms, 6×6×6 k-mesh, 5 steps) to 76 s (36 atoms, 72 k-points, spin-polarised, 7 steps) on 16 vCPUs, summing to 2.6 min.", "r²SCAN single point with band energies, 3 runs (36 atoms, 245 k-points, spin-polarised): from 83 s (bands at 15 k-points) to 1.9 min (bands at 17 k-points) on 16 vCPUs, summing to 4.8 min.", "r²SCAN single point with density of states (36 atoms, 32 k-points, 256-point k-mesh for the density of states, spin-polarised): 40 s on 16 vCPUs (AMD EPYC).", "r²SCAN+SOC single point with density of states (36 atoms, 32 k-points, 256-point k-mesh for the density of states): 20 min on 16 vCPUs (Intel Xeon).", "r²SCAN+SOC single point with band energies (36 atoms, 32 k-points, bands at 11 k-points): 6.8 min on 16 vCPUs (AMD EPYC).", "Together these used 10 vCPU-hours."]}}